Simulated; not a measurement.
{"formula": "Ti4NbIr3", "space_group": "Pmmm", "property": "Bader charges", "method": {"name": "r²SCAN, with Bader's analysis of the density", "program": "our DFT code", "known_error": "In our tests on over 100 crystals, our DFT code's and VASP's mean charges of an element differed by 0.01 e in the median, and by about 0.3 e at most, in perchlorates, where our DFT code's match a calculation with all the electrons."}, "notes": ["Sites are numbered by element in the order of the structure's list, and are given only where an element's atoms differ by 0.05 e or more.", "A Bader charge is not an oxidation state: in a salt it's usually smaller, and in an alloy it also counts how the atoms share the space.", "Our own script averages the atoms' charges, and gives any maximum of the density on a bond between two like atoms of a non-metal or metalloid to those atoms.", "Electrons between the atoms, as in an electride, count as an atom's unless the density has a maximum there.", "The values leave out spin–orbit coupling."], "structure": {"cell": {"a": 3.142, "b": 4.394, "c": 8.837}, "sites": [["Ti", "1a", 0, 0, 0], ["Ti", "1c", 0, 0, 0.5], ["Ti", "2r", 0, 0.5, 0.2521], ["Nb", "1f", 0.5, 0.5, 0], ["Ir", "1h", 0.5, 0.5, 0.5], ["Ir", "2s", 0.5, 0, 0.2585]], "relaxed_in": "r²SCAN", "starting_structure": "a calculated one from the Alexandria database"}, "values": {"mean_charges_e": {"Ti": 1.37, "Nb": -0.24, "Ir": -1.75}, "charges_of_unlike_sites_e": {"Ti1": 1.17, "Ti2": 1.58, "Ti3": 1.36, "Ir1": -1.54, "Ir2": -1.85}, "mean_basin_volumes_Å3": {"Ti": 9.5, "Nb": 17.9, "Ir": 22.0}}, "ground_state": {"method": "r²SCAN", "program": "our DFT code", "energy_above_hull_meV_per_atom": 20, "magnetic_order": "none"}, "run_times": {"this_property": ["Our DFT code, r²SCAN single point with Bader charges (8 atoms, 704 k-points): 32 s on 4 vCPUs (AMD EPYC)."]}}